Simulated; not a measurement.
{"material": "amorphous SiO₂/largely crystalline HfO₂ with an oxide layer of 50% Gd and 50% Ti", "family": "dipole layers between amorphous silica and largely crystalline hafnia", "design": {"dopant": "Gd", "codopant": "Ti", "share": 50}, "added_cations_1e14_per_cm2": {"Gd": 3.63, "Ti": 3.63}, "method": "Learned potentials made this structure. NEP89 quenched the two films, and PET-MAD relaxed them, and then, with every mass set to 25 u, melted the middle of the stack at 5000 K, held it at 3200 K for 4.5 ps, cooled it to 1400 K in 9 ps and then to 100 K, and relaxed it. r²SCAN in VASP at 420 eV (PAW, Γ point, dipole correction) then relaxed it for up to 12 steps, towards 0.12 eV/Å. Atoms tagged 0 stayed where the potentials put them, and those tagged 2 moved as one body. A threshold shift is the vacuum step of a blank, which is the same stack with a layer of HfO₂, less this stack's. The learned potential is poor for open 4f shells, so it melted Y in place of Gd, and only the DFT relaxation tells the two apart. There Gd is trivalent, with its 4f electrons held in the core, so their levels are left out of the gap. Our DFT code has no PAW file of Eu, Gd or Yb with 4f in the core, so VASP calculated these cells. The undoped ones are our DFT code's.", "check_against_measurements": "This method missed its check: for six elements, differences between mean shifts were 0.32 V off, where 0.25 was allowed and predicting no change gives 0.44. That supports a large change's direction, and not its size. The other quantities are unchecked. Measured with Gd alone, in other stacks: about −0.35 V from a cap of unknown dose, though +0.11 V without the gate's silicon overlayer (Caraveo-Frescas et al., Applied Physics Letters, 2012). Measured with Ti alone, in other stacks: about +0.25 V for 1 nm of its oxide (Maeng et al., Applied Physics Letters 96, 082905, 2010).", "limits": "There is no silicon channel, gate metal or fixed charge, and the layer was put at the interface by hand. The potentials have no explicit long-range electrostatics. PET-MAD's energies favour large dipoles more than r²SCAN's do, so it probably exaggerates differences between layers. The slab's free faces can set its gap. The melt's height is fixed by an assumed volume for each oxide, which the added thickness mostly repeats.", "note": "This is one small glass. Its step scatters from glass to glass by 0.6 to 1.2 V, depending on the layer, so only the mean of many is a prediction. A state's shares are of its weight inside VASP's PAW spheres, and another division would give other shares.", "zero_of_the_shifts": "The blank only adds HfO₂ to HfO₂, which should shift nothing, yet its vacuum step lies 0.26 ± 0.05 V from that of the stack with no layer, for an unknown cause. So the zero of these shifts is unsure by about that much, and those from the blank were mostly more negative than the measured ones.", "threshold_shift_of_all_cells_V": {"mean": -0.309, "standard_error": 0.072, "cells": 126, "mean_from_the_stack_with_no_layer": -0.04}, "r2SCAN": {"vacuum_step_hafnia_less_silica_eV": -1.188, "slab_gap_eV": 3.406, "highest_filled_state_shares": {"O": 0.94, "Si": 0.0, "Hf": 0.05, "Gd": 0.01, "Ti": 0.0}, "lowest_empty_state_shares": {"O": 0.1, "Si": 0.0, "Hf": 0.03, "Gd": 0.01, "Ti": 0.86}, "threshold_shift_V": -0.641, "largest_force_left_eV_per_angstrom": 0.1, "dopants": {"Gd": {"effective_coordination_number": 6.15, "oxygen_bond_angstrom": 2.327, "share_of_its_oxygens_on_Si": 0.29, "share_of_its_oxygens_on_Hf": 0.62}, "Ti": {"effective_coordination_number": 4.23, "oxygen_bond_angstrom": 1.882, "share_of_its_oxygens_on_Si": 0.32, "share_of_its_oxygens_on_Hf": 0.63}}, "Si_O_Si_bridges": 43, "oxygens_on_one_Si": 10, "O_O_bonds": 0}, "structure_from_the_learned_potentials": {"cell_angstrom": [10.5, 10.5, 29.0], "elements": "O O Si O O Si O O O O Si Si O Si O O Si Si Si O Si O O O Si Si O O O O Si Si O O O O Si O O O O O Si O Si Si O Si O O O O Si O O O O O O O O Si O Si Si Si O O Si O O O O O Hf O O O O O O Hf Hf Hf Hf O Hf Hf O O O O O O O Hf O Hf O O O O O O Hf O Hf Hf O O Hf O Hf O O O O O Hf Hf Hf O O Hf O O O Hf O O O Hf Hf O O Hf O O O O Hf Hf O O O O O O O Gd O O O Ti Gd Gd Gd O O Ti O Ti Ti O O O", "tags": "1001110011011110011100101001010001101000000101000011000101100111111101012112212121111221111122222121122112221122212211111111222211122122121122221111111111111111111111", "positions_angstrom": [[9.705, 5.671, 11.217], [4.109, 6.675, 7.473], [1.584, 4.051, 7.996], [0.309, 7.682, 13.119], [7.06, 5.512, 11.331], [10.444, 4.389, 10.515], [2.352, 7.379, 5.72], [8.678, 5.124, 7.613], [5.213, 0.72, 10.235], [9.17, 3.646, 9.757], [1.629, 8.667, 6.44], [8.406, 5.504, 12.239], [3.012, 0.758, 14.506], [2.077, 8.569, 9.659], [4.737, 7.185, 12.235], [1.655, 8.47, 8.066], [7.398, 9.168, 8.529], [2.755, 9.854, 13.736], [7.816, 9.988, 11.522], [4.853, 2.124, 12.521], [3.836, 0.393, 6.298], [2.869, 3.189, 7.528], [1.467, 9.978, 12.743], [0.127, 3.354, 7.832], [3.565, 6.403, 11.428], [7.943, 5.652, 6.249], [7.91, 9.407, 5.429], [0.741, 8.628, 10.602], [6.96, 10.434, 7.609], [3.002, 7.313, 10.188], [5.672, 6.67, 7.893], [6.789, 10.482, 5.988], [5.194, 10.15, 5.748], [3.002, 2.074, 10.139], [4.162, 9.533, 13.002], [5.534, 3.272, 6.654], [0.3, 8.981, 12.137], [0.074, 8.82, 5.952], [6.182, 8.06, 8.588], [6.534, 6.389, 6.561], [7.602, 4.289, 5.377], [2.514, 9.981, 6.046], [3.943, 3.288, 6.298], [2.927, 9.913, 9.889], [9.007, 8.393, 6.155], [5.399, 8.476, 12.952], [3.984, 0.674, 7.903], [2.973, 6.073, 6.467], [8.116, 2.613, 7.28], [3.692, 1.853, 5.544], [0.524, 3.523, 11.796], [1.329, 4.494, 9.62], [9.042, 3.619, 8.127], [3.614, 4.779, 5.644], [7.008, 1.477, 5.344], [9.198, 8.313, 15.196], [8.846, 6.849, 5.602], [2.472, 5.602, 12.237], [8.648, 4.012, 12.941], [8.65, 8.45, 7.753], [5.913, 5.393, 8.861], [3.726, 0.782, 9.526], [9.311, 9.703, 12.128], [10.204, 3.57, 13.245], [5.886, 1.756, 11.293], [5.973, 4.773, 10.37], [0.351, 4.62, 14.296], [6.194, 3.172, 10.482], [7.038, 2.917, 6.114], [7.91, 9.67, 9.942], [1.665, 5.462, 7.218], [7.287, 1.027, 11.752], [0.309, 6.026, 23.65], [6.076, 2.771, 14.985], [2.516, 4.477, 19.508], [7.95, 7.767, 21.641], [5.229, 0.772, 21.836], [3.695, 4.496, 17.825], [7.994, 2.515, 23.596], [3.922, 9.356, 19.903], [0.304, 2.526, 23.655], [5.162, 9.297, 18.292], [2.648, 7.744, 19.584], [10.185, 5.939, 17.892], [5.201, 5.896, 17.512], [0.302, 9.528, 23.656], [6.702, 4.266, 23.223], [7.897, 7.735, 19.481], [9.308, 9.432, 20.001], [5.76, 0.737, 18.255], [6.598, 8.005, 17.415], [8.771, 0.665, 18.111], [7.95, 4.264, 21.638], [7.994, 9.512, 23.602], [5.229, 4.272, 21.833], [1.452, 7.777, 23.227], [10.479, 0.774, 21.839], [4.934, 2.609, 18.275], [2.7, 7.783, 21.64], [3.678, 2.768, 19.814], [3.33, 3.583, 14.157], [7.95, 0.763, 21.643], [5.229, 7.775, 21.835], [0.21, 10.367, 16.172], [7.394, 7.462, 15.584], [10.477, 7.776, 21.84], [4.114, 2.522, 22.122], [6.7, 7.767, 23.226], [6.718, 9.378, 19.721], [9.129, 2.564, 19.939], [1.45, 0.776, 23.23], [7.999, 6.011, 23.596], [9.365, 2.521, 22.125], [6.528, 2.594, 19.785], [5.553, 2.52, 23.65], [2.745, 9.528, 23.601], [6.276, 4.038, 17.756], [1.284, 6.265, 19.226], [7.602, 4.336, 19.541], [10.279, 9.734, 18.182], [10.087, 2.452, 18.152], [3.988, 7.478, 18.087], [6.666, 9.015, 12.103], [7.481, 0.79, 19.604], [2.7, 4.274, 21.637], [2.75, 6.027, 23.591], [2.747, 2.53, 23.599], [9.367, 6.02, 22.124], [3.964, 2.12, 16.56], [0.98, 6.549, 16.254], [3.739, 6.004, 20.065], [9.363, 9.523, 22.128], [6.698, 0.767, 23.227], [6.555, 6.113, 19.225], [5.556, 6.02, 23.647], [4.117, 6.023, 22.119], [0.946, 4.035, 18.177], [10.479, 4.271, 21.839], [1.628, 8.735, 18.024], [0.895, 0.949, 18.527], [1.454, 4.274, 23.225], [4.112, 9.524, 22.126], [5.552, 9.52, 23.654], [2.7, 0.781, 21.644], [3.91, 9.517, 16.74], [10.215, 2.006, 13.627], [2.358, 8.725, 14.866], [6.008, 8.213, 14.423], [3.616, 6.34, 15.948], [2.153, 4.505, 15.748], [4.434, 5.042, 10.876], [9.339, 7.81, 18.018], [8.943, 5.931, 16.04], [10.304, 1.443, 15.345], [7.633, 4.03, 15.876], [2.397, 0.572, 16.739], [2.949, 3.471, 11.815], [8.874, 4.293, 17.971], [9.07, 5.985, 19.928], [4.468, 2.238, 14.541], [9.059, 2.351, 16.268], [2.753, 7.839, 16.407], [10.108, 6.91, 14.636], [1.14, 2.385, 16.091], [8.395, 6.491, 13.516], [6.285, 5.792, 15.861]]}, "structure_after_r2SCAN": {"cell_angstrom": [10.5, 10.5, 29.0], "elements": "O O Si O O Si O O O O Si Si O Si O O Si Si Si O Si O O O Si Si O O O O Si Si O O O O Si O O O O O Si O Si Si O Si O O O O Si O O O O O O O O Si O Si Si Si O O Si O O O O O Hf O O O O O O Hf Hf Hf Hf O Hf Hf O O O O O O O Hf O Hf O O O O O O Hf O Hf Hf O O Hf O Hf O O O O O Hf Hf Hf O O Hf O O O Hf O O O Hf Hf O O Hf O O O O Hf Hf O O O O O O O Gd O O O Ti Gd Gd Gd O O Ti O Ti Ti O O O", "tags": "1001110011011110011100101001010001101000000101000011000101100111111101012112212121111221111122222121122112221122212211111111222211122122121122221111111111111111111111", "positions_angstrom": [[9.604, 5.68, 11.197], [4.109, 6.675, 7.473], [1.584, 4.051, 7.996], [0.15, 7.643, 13.01], [6.94, 5.503, 11.312], [10.386, 4.427, 10.487], [2.352, 7.379, 5.72], [8.678, 5.124, 7.613], [5.133, 0.687, 10.22], [9.131, 3.647, 9.748], [1.629, 8.667, 6.44], [8.289, 5.502, 12.192], [2.835, 0.682, 14.399], [1.995, 8.58, 9.654], [4.659, 7.153, 12.21], [1.655, 8.47, 8.066], [7.398, 9.168, 8.529], [2.626, 9.799, 13.587], [7.722, 10.003, 11.492], [4.726, 2.085, 12.46], [3.836, 0.393, 6.298], [2.869, 3.189, 7.528], [1.33, 9.952, 12.622], [0.127, 3.354, 7.832], [3.474, 6.406, 11.396], [7.943, 5.652, 6.249], [7.91, 9.407, 5.429], [0.606, 8.603, 10.52], [6.96, 10.434, 7.609], [2.924, 7.341, 10.18], [5.672, 6.67, 7.893], [6.789, 10.482, 5.988], [5.194, 10.15, 5.748], [2.93, 2.085, 10.05], [4.038, 9.539, 12.84], [5.534, 3.272, 6.654], [0.158, 8.951, 12.051], [0.074, 8.82, 5.952], [6.182, 8.06, 8.588], [6.534, 6.389, 6.561], [7.602, 4.289, 5.377], [2.514, 9.981, 6.046], [3.943, 3.288, 6.298], [2.809, 9.943, 9.889], [9.007, 8.393, 6.155], [5.288, 8.495, 12.849], [3.984, 0.674, 7.903], [2.973, 6.073, 6.467], [8.116, 2.613, 7.28], [3.692, 1.853, 5.544], [0.42, 3.527, 11.75], [1.291, 4.521, 9.619], [9.042, 3.619, 8.127], [3.614, 4.779, 5.644], [7.008, 1.477, 5.344], [9.05, 8.315, 15.105], [8.846, 6.849, 5.602], [2.364, 5.623, 12.196], [8.503, 3.996, 12.89], [8.65, 8.45, 7.753], [5.913, 5.393, 8.861], [3.656, 0.77, 9.503], [9.195, 9.698, 12.123], [10.056, 3.502, 13.161], [5.789, 1.739, 11.262], [5.876, 4.757, 10.348], [0.178, 4.511, 14.248], [6.092, 3.158, 10.463], [7.038, 2.917, 6.114], [7.904, 9.711, 9.922], [1.665, 5.462, 7.218], [7.19, 1.033, 11.752], [-0.001, 5.963, 23.386], [5.897, 2.618, 14.919], [2.285, 4.418, 19.28], [7.64, 7.704, 21.377], [4.919, 0.709, 21.572], [3.503, 4.457, 17.642], [7.684, 2.452, 23.332], [3.661, 9.301, 19.651], [-0.006, 2.463, 23.391], [4.938, 9.224, 18.082], [2.412, 7.683, 19.338], [9.954, 5.857, 17.727], [5.022, 5.836, 17.27], [-0.008, 9.466, 23.392], [6.392, 4.203, 22.959], [7.632, 7.674, 19.238], [9.007, 9.388, 19.757], [5.502, 0.67, 18.025], [6.405, 7.93, 17.245], [8.512, 0.572, 17.857], [7.64, 4.201, 21.374], [7.684, 9.449, 23.338], [4.919, 4.208, 21.569], [1.142, 7.714, 22.963], [10.169, 0.711, 21.575], [4.73, 2.57, 18.07], [2.39, 7.72, 21.376], [3.445, 2.708, 19.583], [3.158, 3.498, 14.034], [7.64, 0.7, 21.379], [4.919, 7.712, 21.571], [0.034, 10.251, 15.985], [7.254, 7.432, 15.415], [10.167, 7.713, 21.576], [3.804, 2.459, 21.858], [6.39, 7.704, 22.962], [6.456, 9.31, 19.495], [8.851, 2.488, 19.686], [1.14, 0.713, 22.966], [7.689, 5.948, 23.332], [9.055, 2.458, 21.86], [6.284, 2.529, 19.534], [5.243, 2.457, 23.386], [2.435, 9.465, 23.336], [6.063, 3.991, 17.51], [1.061, 6.198, 18.998], [7.365, 4.256, 19.278], [10.015, 9.654, 17.953], [9.84, 2.368, 17.913], [3.788, 7.401, 17.88], [6.55, 9.009, 11.985], [7.223, 0.71, 19.349], [2.39, 4.212, 21.373], [2.44, 5.964, 23.327], [2.437, 2.467, 23.335], [9.057, 5.958, 21.86], [3.685, 2.11, 16.4], [0.834, 6.518, 16.114], [3.477, 5.948, 19.833], [9.053, 9.46, 21.864], [6.388, 0.704, 22.963], [6.321, 6.036, 19.007], [5.246, 5.957, 23.383], [3.807, 5.96, 21.854], [0.722, 3.948, 17.974], [10.169, 4.208, 21.575], [1.409, 8.718, 17.831], [0.589, 0.862, 18.372], [1.144, 4.211, 22.961], [3.802, 9.461, 21.862], [5.242, 9.457, 23.39], [2.39, 0.718, 21.38], [3.723, 9.42, 16.507], [10.027, 1.917, 13.429], [2.232, 8.593, 14.623], [5.885, 8.295, 14.333], [3.489, 6.252, 15.735], [1.996, 4.375, 15.667], [4.33, 5.054, 10.81], [9.122, 7.732, 17.838], [8.815, 5.915, 15.893], [10.103, 1.316, 15.141], [7.492, 3.975, 15.576], [2.178, 0.475, 16.673], [2.832, 3.473, 11.742], [8.658, 4.2, 17.723], [8.817, 5.904, 19.673], [4.276, 2.133, 14.439], [8.839, 2.229, 16.044], [2.597, 7.749, 16.195], [9.998, 6.911, 14.575], [0.898, 2.266, 15.955], [8.228, 6.489, 13.462], [6.148, 5.766, 15.641]]}, "run_times": ["melt and quench of 2 cells with the learned potential PET-MAD, 64 runs (166 atoms): 3,699 to 5,642 s each on 4 vCPUs (AMD EPYC).", "r²SCAN relaxation in VASP, 128 runs (166 atoms): 1,316 to 18,866 s each on 16 vCPUs (AMD EPYC, Intel Xeon).", "HSE06 single point in VASP, 4 runs (166 atoms): 1,279 to 2,992 s each on 16 vCPUs (AMD EPYC, Intel Xeon)."]}